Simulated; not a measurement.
{"step": "TiCl4* → TiCl3* + Cl*", "covered_by": "CH3*, 12 in the cell, or 8.8 a nm²", "face": "γ-TiAl(110)", "about": "Part of a network of reactions for the thermal atomic layer deposition of TiAl on itself. The slab was cut from the crystal at rev-vdW-DF2's lattice (a = 2.808, c = 4.064 Å), and is 8.4 Å thick, with its lowest 57% of atoms held and Al outermost. Its indices are those of the usual four-atom cell, whose a is √2 times that one. In rev-vdW-DF2 it had the lowest surface energy, by only 1 to 3%, of 8 endings of 5 low-index faces that aren't polar, each in its smallest cell, at chemical potentials midway between those of the film's equilibria with its two neighbouring solids. In rev-vdW-DF2's tests of this slab with Cl, CO and an adatom, a finer k-mesh than the energies' moved an energy of adsorption by up to 0.02 eV (1.3%), a wider cell (where the site was the same) by 0.02 eV (1.4%), and more held layers by 0.09 eV (6.0%), where the percentages are of those energies' mean size. The film is taken to be this form of the crystal, though it may grow in another, or be amorphous. The clean slab has no moment in rev-vdW-DF2, but r²SCAN+rVV10 has a magnetic state that is 5 meV an atom lower, which isn't used.", "method": "Plane-wave PAW DFT in our DFT code. rev-vdW-DF2 made the structures and vibrations, from starts that learned potentials proposed, and r²SCAN+rVV10, optB88-vdW and RPBE are single points on those structures. optB88-vdW is close kin to rev-vdW-DF2, so their agreement shows little. RPBE has no dispersion, so it binds large fragments too weakly, to the slab and to each other. A star marks what is adsorbed. Energies are electronic, with no zero-point energy unless they say so. PET-MAD ran with D3 dispersion. The slab is Al48Ti36, with its lowest 48 atoms held, in a cell of 1.37 nm² by 30 Å, with a dipole correction. Its k-mesh is 2×2 shifted for structures and 3×3 for energies, which are extrapolated from a Gaussian smearing of 0.2 eV. Each energy had a search for lower electronic states. rev-vdW-DF2's also tested for a magnet, and the other methods have spin only where it found one. In a bond or a structure the slab's atoms are marked (s) and the layer's (l), and z is from the slab's highest atom under the layer alone. Atoms count as bonded within 1.22 times the sum of their covalent radii plus 0.1 Å, and hollows of different stacking aren't told apart. Wavenumbers are with the slab held still, so by the reduced mass the stretch of a bond to one of its atoms is too low, by up to about half where that atom is much the lighter. The layer is held still too, so the stretch of a heavy atom's bond to one of its light atoms can be several times too low. The layer's copies are spectators, and whatever the equation names is added to them. Every structure has that same count, which stay whole on the slab but are arranged anew, and its energy is taken against the layer alone, as its own search arranged it, which needn't be the lowest way. What is added can squeeze the spectators into the rest of a small cell, which can cost more than on a wide face at this coverage. Only a metal atom that is added, bare or in a complex, may bond to spectators, and not if one of its ligands is their like. Any other bond to one counts as another species, and so as another step. Whether such a layer would form, or last at a process's temperature, isn't tested here. Each reactant and product is at its lowest found, in a cell of its own with the whole layer. But TiCl4* was sought by landing the free molecule, so a lower form may lie behind a barrier. A path may pass through such a form, and the values still count from the given one.", "the_layer_alone_in_rev-vdW-DF2": {"copies_by_their_bonds": {"C to 1 Al": 10, "C to 1 Al and 2 Ti; H to 1 Ti (×2)": 2}, "it_rebuilds_the_face": "It moves atoms of the slab by up to about 1.5 Å."}, "search": "The learned potential PET-MAD began 18 scans and 40 guesses with the bonds half made, tried tops in 64 further arrangements of the spectators, and refined the lowest.", "known_errors": ["Against 15 barriers of small molecules on Ru, Rh, Ir and NiAl, derived from measurements (three are those of functionals that match molecular beams, one of them RPBE), the mean absolute error was 0.41 eV (46% of the mean size) in rev-vdW-DF2, 0.50 (55%) in r²SCAN+rVV10, 0.35 (39%) in optB88-vdW and 0.16 (18%) in RPBE. On average rev-vdW-DF2 put the 7 from the gas 0.56 eV (77%) too low, the 5 splittings on the surface 0.29 eV (31%) too low and the 3 recombinations 0.28 eV (22%) too high. In rev-vdW-DF2, 29 differences between them of over 0.2 eV (0.87 on average) were 58% off, and 86% had the right sign. So rev-vdW-DF2 missed our pass mark (0.2 eV and 25%, with differences under 50% off and 85% right in sign). RPBE met it. Trends between faces are barely tested. No measured case had a halogen, a precursor or a large ligand, or was on Mo or a silicide.", "In all 26 whole reactions that were checked against tabulated enthalpies (of metal halides, carbonyls and RuO₄), all four methods put the way from the gaseous precursor to the film too far uphill, by a mean 1.6 to 1.9 eV a molecule (47% to 57% of the mean size). Their spread doesn't show this error, and how it's shared among the steps is unknown.", "That check is of clean faces. Among spectators only two values were checked, water's binding among O on Ru and CO's barrier to burning among O on Rh (with 0.44 of a layer, against the measured 0.5), and the mean absolute error was 0.18 eV (20% of the mean size) in rev-vdW-DF2, 0.33 (37%) in r²SCAN+rVV10, 0.18 (21%) in optB88-vdW and 0.27 (30%) in RPBE. These are too few for a pass.", "A lower arrangement may exist. A fragment that is no step's reactant has seldom had such a start.", "Of 161 random states and tops on covered faces, a search twice as long from another seed found one lower by over 0.1 eV for 29 (18%), by 1.12 eV at most, and only a higher one for 25. It found one for 1 of the 2 that had none.", "In 14 random cases with no spin in the narrower cells, VASP's r²SCAN+rVV10 gave the saddles' heights over their two ends within 0.008 eV of this program's on average (1.0% of their mean size), and 0.04 eV at worst."], "outcome": "Its barrier is unknown, which doesn't show that the step is slow. At the top that was found, a spectator had reacted or been pushed off, or an atom of the slab had left its site. That may mean that the layer leaves it no room or reacts with it, or only that the search failed.", "doubts": ["Some of these results are doubtful; see the notes after them."], "notes_on_the_results": {"doubts": ["TiCl4*, with the layer, moves an atom of the slab by about 1.67 Å, so it doesn't simply lie on the face as that was cut."]}, "run_times": ["a search for a fragment's layers with the learned potential PET-MAD (172 atoms): 9,040 s on 16 vCPUs (AMD EPYC).", "anneals by molecular dynamics, and relaxations with a learned potential, and not DFT (132 atoms): 129 s on one shared H100.", "relaxations with a learned potential, and not DFT (132 atoms): 3 s on one shared H100.", "rev-vdW-DF2 relaxation of a slab in our DFT code, 4 runs (132 atoms): 113 to 417 s each on 16 vCPUs (AMD EPYC).", "rev-vdW-DF2 single point on a slab in our DFT code, with a search for lower electronic states, 3 runs (132 to 137 atoms): 98 to 504 s each on 16 vCPUs (AMD EPYC, Intel Xeon).", "a search for a fragment's poses with the learned potential PET-MAD (89 atoms): 2,151 s on 16 vCPUs (Intel Xeon).", "a search for a step's saddles with the learned potential PET-MAD, 2 runs (89 to 137 atoms): 1,074 to 2,274 s each on 16 vCPUs (AMD EPYC, Intel Xeon).", "a search for a fragment's poses among spectators with the learned potential PET-MAD (137 atoms): 2,194 s on 16 vCPUs (Intel Xeon).", "rev-vdW-DF2 search for a saddle and its ends in our DFT code, with the learned potential PET-MAD choosing the steps, 2 runs (137 atoms): 2,417 to 4,486 s each on 16 vCPUs (AMD EPYC, Intel Xeon).", "r²SCAN+rVV10 single point on a slab in our DFT code, with a search for lower electronic states, 2 runs (132 to 137 atoms): 311 to 490 s each on 16 vCPUs (AMD EPYC, Intel Xeon).", "optB88-vdW single point on a slab in our DFT code, with a search for lower electronic states, 2 runs (132 to 137 atoms): 72 to 74 s each on 16 vCPUs (AMD EPYC).", "RPBE single point on a slab in our DFT code, with a search for lower electronic states, 2 runs (132 to 137 atoms): 54 to 131 s each on 16 vCPUs (AMD EPYC, Intel Xeon).", "rev-vdW-DF2 relaxation of a held top in our DFT code, with the learned potential PET-MAD choosing the steps (137 atoms): 175 s on 16 vCPUs (AMD EPYC).", "rev-vdW-DF2 force constants of an adsorbate by finite differences in our DFT code (137 atoms): 597 s on 16 vCPUs (Intel Xeon)."]}